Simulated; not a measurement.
{"reaction": "Ni(C2H4)(CO)3 → Ni(C2H4)(CO)2 + CO", "what": "Loss of CO from tricarbonyl(ethylene)nickel as a neutral molecule, in the gas", "ligands": {"C2H4": "ethylene", "CO": "carbonyl"}, "about": "Each species is calculated as one uncharged molecule in vacuum, in its lowest form found, whatever its form in a real solid, liquid or vapour. Molecules are chosen to fill series, and some have never been made.", "series": ["Loss of CO from Ni(CO)3Z (Z neutral) as a neutral molecule, in the gas"], "method": {"program": "The DFT code, in Gaussian basis sets, with all electrons and scalar relativity (X2C).", "structures": "Shapes, conformers and spins were searched with the learned potential OrbMol-v2. The lowest few of each spin were then relaxed in PBE0-D3(BJ), which also gave the harmonic vibrations. That used x2c-TZVPPall on C and H, and the energies' basis on other atoms.", "energies": "Single points on those structures, each with a search for lower electronic states, in x2c-TZVPPall (quadruple zeta from K on) with added diffuse functions, and with no counterpoise correction. Open shells are unrestricted, and so is a singlet where that lowers it. Each species has the spin that is lowest in ωB97M-V, which is the main method. ωB97M(2) is a double hybrid.", "CCSD(T)": "On restricted Hartree–Fock orbitals, in x2c-TZVPPall, plus MP2's change on going to x2c-QZVPPall with added diffuse functions. Hf to Hg instead have cc-pwCVTZ-PP and cc-pwCVQZ-PP, with core potentials. The valence is correlated, with any shells just under it, and the rest is frozen. It isn't extrapolated to a complete basis.", "thermal_terms": "An ideal gas at 1 bar, of rigid rotors with PBE0-D3(BJ)'s unscaled harmonic vibrations. The entropy of modes under about 100 cm⁻¹ is damped by Grimme's formula. Only one conformer counts, so entropies and free energies of floppy molecules are rough. All the methods share these terms, and the spin–orbit shift.", "charges_and_bond_orders": "Intrinsic charges and spin populations come from the DFT code's own form of intrinsic atomic orbitals, and bond orders are Wiberg–Mayer indices in similar orbitals.", "spin_orbit_coupling": "Only degenerate radicals' first-order lowering is counted, from their PBE0 orbitals, or for a free atom from the DFT code's built-in PBE atom."}, "check_against_measurements": "On 25 measured binding enthalpies of neutral ligands (mostly CO on transition metals, and amines and ethers on group 13), ωB97M-V is off by a mean of 13 kJ/mol (12%), and misses the marks that were set beforehand. Its changes between like molecules are 52% off, and 23 of the 27 clear ones have the right sign. The other methods' mean errors are PBE0-D3(BJ) 14% (a miss), r²SCAN-D4 17% (a miss), ωB97M(2) 27% (a miss), CCSD(T) 9.9% on 18. CCSD(T)'s leaves out 2 cases with a free Cu atom or opposed spins, withheld by a rule made after this check showed that such values can be far off.", "check_of_the_search": "Of 139 random reactions that were searched again, with 2.5 times the effort and other random starts, 0 of 263 species and 2 of 32 saddles came out over 4 kJ/mol lower. The largest fall in a barrier was 41 kJ/mol (13%). The reaction enthalpies moved by a mean of 0.1 kJ/mol (0.04%). That leaves out 1 whose repeat hadn't ended.", "doubts": ["Some of these results are doubtful; see the notes after them."], "products_less_reactants": {"enthalpy_at_298_K_kJ_per_mol": {"ωB97M-V": 53.5, "PBE0-D3(BJ)": 67.6, "r²SCAN-D4": 93.1, "ωB97M(2)": 111.2, "CCSD(T)": 79.9}, "agreement": "The 5 values agree on its sign. They span 58 kJ/mol, or 108% of ωB97M-V's.", "its_parts_kJ_per_mol": {"ωB97M-V electronic energy": 60.0, "spin–orbit shift": 0.0, "PBE0-D3(BJ) zero-point energy": -7.7, "heating to 298 K": 1.2}, "PBE0-D3(BJ)_entropy_at_298_K_J_per_mol_K": 137, "ωB97M-V_Gibbs_energy_at_1_bar_kJ_per_mol": {"298 K": 13, "500 K": -17, "700 K": -46}, "D3(BJ)_dispersion's_part_of_PBE0's_value_kJ_per_mol": 7.5}, "the_broken_bond_in_PBE0-D3(BJ)": {"ligand": "CO", "distances_Å": {"Ni–C": 1.814}, "bond_order": 0.61, "relaxed_force_constant_N_per_m": 199, "ligand's_intrinsic_charge_e": -0.19, "ligand's_Bader_charge_e": -0.15, "electronic_energy_to_part_the_unrelaxed_fragments_kJ_per_mol": 141, "their_relaxation_afterwards_kJ_per_mol": {"the rest": -67, "the ligand": -1}}, "ceilings_on_the_rate": {"method": "A rough ceiling, as no path was searched: the equilibrium constant, times the rate at which the two products would rejoin if every collision of hard spheres 5 Å across did so, and at most kT/h. A barrier to rejoining, a change of spin or the need to line up makes the real rate lower, perhaps by powers of ten. It's the forward rate alone, in the high-pressure limit, so a small molecule at a reactor's pressure can be far slower, and a surface far faster. The rates aren't checked against measurements, and an error of 10 kJ/mol changes one 8-fold at 300 °C. The methods share their entropies, whose error can be tenfold too, and isn't in the spread.", "200 °C": {"log10_of_the_rate_per_s": {"ωB97M-V": 11.3, "PBE0-D3(BJ)": 9.7, "r²SCAN-D4": 6.9, "ωB97M(2)": 4.9, "CCSD(T)": 8.4}, "spread_across_methods_in_powers_of_ten": 6.4, "in_ωB97M-V": {"set_by": "the products' parting", "ΔH_kJ_per_mol": 52, "log10_of_the_prefactor_of_exp(−ΔH/RT)_per_s": 17.0}}, "300 °C": {"log10_of_the_rate_per_s": {"ωB97M-V": 12.3, "PBE0-D3(BJ)": 11.0, "r²SCAN-D4": 8.7, "ωB97M(2)": 7.1, "CCSD(T)": 9.9}, "spread_across_methods_in_powers_of_ten": 5.3, "in_ωB97M-V": {"set_by": "the products' parting", "ΔH_kJ_per_mol": 51, "log10_of_the_prefactor_of_exp(−ΔH/RT)_per_s": 17.0}}, "400 °C": {"log10_of_the_rate_per_s": {"ωB97M-V": 13.1, "PBE0-D3(BJ)": 12.0, "r²SCAN-D4": 10.0, "ωB97M(2)": 8.6, "CCSD(T)": 11.0}, "spread_across_methods_in_powers_of_ten": 4.5, "in_ωB97M-V": {"set_by": "the products' parting", "ΔH_kJ_per_mol": 50, "log10_of_the_prefactor_of_exp(−ΔH/RT)_per_s": 16.9}}}, "species": [{"species": "Ni(C2H4)(CO)3", "name": "tricarbonyl(ethylene)nickel", "formula": "C5H4NiO3", "spin": "singlet", "starts_relaxed": {"by the learned potential": 24, "by DFT, until clearly higher": 1}, "in_PBE0-D3(BJ)": {"bonds_to_the_centre": [{"ligand": "C2H4", "count": 1, "binds": "by 2 of its 2 possible donor atoms", "distances_Å": {"Ni–C": [2.13, 2.13]}, "sum_of_those_bonds'_orders": 0.51, "ligand's_intrinsic_charge_e": -0.13}, {"ligand": "CO", "count": 2, "distances_Å": {"Ni–C": 1.781}, "bond_order": 0.66, "relaxed_force_constant_N_per_m": 240, "ligand's_intrinsic_charge_e": -0.19}, {"ligand": "CO", "count": 1, "distances_Å": {"Ni–C": 1.814}, "bond_order": 0.61, "relaxed_force_constant_N_per_m": 199, "ligand's_intrinsic_charge_e": -0.19}], "angles_degrees": {"C–Ni–C": [110, 111], "C–Ni–C2H4": [106, 110]}, "centre's_charge_e": {"intrinsic": 0.7, "Bader": 0.47}, "dipole_moment_D": 1.85, "highest_filled_level_eV": -7.04, "orbital_gap_eV": 6.06, "zero_point_energy_kJ_per_mol": 205.3, "entropy_at_298_K_J_per_mol_K": 430, "strongest_harmonic_infrared_bands_[cm⁻¹,km/mol]": [[284, 19], [415, 18], [473, 73], [2124, 2103], [2184, 282]], "atoms_Å": "Ni 0.000 0.000 0.000; C 2.083 -0.446 -0.017; C 1.693 -0.213 1.275; H 2.163 -1.453 -0.403; H 2.584 0.325 -0.588; H 1.454 -1.031 1.943; H 1.879 0.745 1.743; C -0.820 1.140 1.096; O -1.354 1.867 1.787; C 0.013 0.666 -1.653; O 0.010 1.089 -2.707; C -0.815 -1.620 0.033; O -1.357 -2.618 0.042"}}, {"species": "Ni(C2H4)(CO)2", "name": "dicarbonyl(ethylene)nickel", "formula": "C4H4NiO2", "spin": "singlet", "starts_relaxed": {"by the learned potential": 24, "by DFT, until clearly higher": 1}, "in_PBE0-D3(BJ)": {"bonds_to_the_centre": [{"ligand": "C2H4", "count": 1, "binds": "by 2 of its 2 possible donor atoms", "distances_Å": {"Ni–C": [1.991, 1.991]}, "sum_of_those_bonds'_orders": 0.76, "ligand's_intrinsic_charge_e": -0.31}, {"ligand": "CO", "count": 2, "distances_Å": {"Ni–C": 1.764}, "bond_order": 0.73, "relaxed_force_constant_N_per_m": 275, "ligand's_intrinsic_charge_e": -0.14}], "angles_degrees": {"C–Ni–C": [115], "C–Ni–C2H4": [123]}, "centre's_charge_e": {"intrinsic": 0.58, "Bader": 0.47}, "dipole_moment_D": 1.07, "highest_filled_level_eV": -7.25, "orbital_gap_eV": 5.34, "zero_point_energy_kJ_per_mol": 184.2, "entropy_at_298_K_J_per_mol_K": 369, "strongest_harmonic_infrared_bands_[cm⁻¹,km/mol]": [[489, 65], [518, 52], [1264, 34], [2120, 1206], [2176, 500]], "atoms_Å": "Ni 0.000 0.000 0.000; C 1.445 -0.830 1.090; C 1.604 -1.151 -0.255; H 2.047 -0.053 1.548; H 1.016 -1.545 1.783; H 2.333 -0.629 -0.867; H 1.301 -2.121 -0.633; C -0.946 0.849 1.224; O -1.558 1.396 2.009; C -0.606 0.162 -1.649; O -0.999 0.269 -2.710"}}, {"species": "CO", "name": "carbon monoxide", "formula": "CO", "smiles": "[C-]#[O+]", "spin": "singlet"}], "notes_on_the_results": {"doubts": ["ωB97M-V's reaction energy is 26 kJ/mol below CCSD(T)'s 86 (both electronic), so the main value is unsure."]}, "run_times": ["search over shapes, conformers and spins, with the learned potential OrbMol-v2, 3 runs (2 to 13 atoms): 11 to 112 s each on 4 vCPUs (AMD EPYC, Intel Xeon).", "PBE0-D3(BJ) relaxations and vibrations, in the DFT code (13 atoms): 207 s on 8 vCPUs (AMD EPYC).", "single points in four functionals, with PBE0's charges and bond orders, in the DFT code (13 atoms): 79 s on 8 vCPUs (AMD EPYC).", "PBE0-D3(BJ) relaxations and vibrations, in the DFT code, 2 runs (2 to 11 atoms): 6 to 211 s each on 4 vCPUs (AMD EPYC).", "single points in four functionals, with PBE0's charges and bond orders, in the DFT code, 2 runs (2 to 11 atoms): 9 to 120 s each on 4 vCPUs (AMD EPYC).", "CCSD(T) in a triple-zeta basis, and MP2 in a quadruple-zeta one, in the DFT code, 2 runs (11 to 13 atoms): 142 to 342 s each on 16 vCPUs (AMD EPYC).", "CCSD(T) in a triple-zeta basis, and MP2 in a quadruple-zeta one, in the DFT code (2 atoms): 3 s on 4 vCPUs (AMD EPYC).", "PBE0-D3(BJ) single points of the two unrelaxed fragments, in the DFT code (11 atoms): 10 s on 4 vCPUs (AMD EPYC)."]}